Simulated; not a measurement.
{"material": "amorphous SiO₂/largely crystalline HfO₂ with an oxide layer of 75% V and 25% Ti", "family": "dipole layers between amorphous silica and largely crystalline hafnia", "design": {"dopant": "V", "codopant": "Ti", "share": 25}, "added_cations_1e14_per_cm2": {"Ti": 1.81, "V": 5.44}, "method": "Learned potentials made this structure. NEP89 quenched the two films, and PET-MAD relaxed them, and then, with every mass set to 25 u, melted the middle of the stack at 5000 K, held it at 3200 K for 4.5 ps, cooled it to 1400 K in 9 ps and then to 100 K, and relaxed it. r²SCAN at 500 eV (PAW, Γ point, dipole correction) then relaxed it for up to 12 steps, towards 0.12 eV/Å. Atoms tagged 0 stayed where the potentials put them, and those tagged 2 moved as one body. The undoped stacks' and crystalline oxides' values were calculated beforehand in the DFT code, with the same PAW files. A threshold shift is the vacuum step of a blank, which is the same stack with a layer of HfO₂, less this stack's.", "check_against_measurements": "This method missed its check: for six elements, differences between mean shifts were 0.32 V off, where 0.25 was allowed and predicting no change gives 0.44. That supports a large change's direction, and not its size. The other quantities are unchecked. Measured with Ti alone, in other stacks: about +0.25 V for 1 nm of its oxide (Maeng et al., Applied Physics Letters 96, 082905, 2010). No measured shift was compared for V.", "limits": "There is no silicon channel, gate metal or fixed charge, and the layer was put at the interface by hand. The potentials have no explicit long-range electrostatics. PET-MAD's energies favour large dipoles more than r²SCAN's do, so it probably exaggerates differences between layers. The slab's free faces can set its gap. The melt's height is fixed by an assumed volume for each oxide, which the added thickness mostly repeats.", "note": "This is one small glass. Its step scatters from glass to glass by 0.6 to 1.2 V, depending on the layer, so only the mean of many is a prediction. A state's shares are as the DFT code divides it among the atoms, and another division would give other shares.", "zero_of_the_shifts": "The blank only adds HfO₂ to HfO₂, which should shift nothing, yet its vacuum step lies 0.26 ± 0.05 V from that of the stack with no layer, for an unknown cause. So the zero of these shifts is unsure by about that much, and those from the blank were mostly more negative than the measured ones. This layer's mean shift is negative from the blank and positive from the stack with no layer, so the calculation doesn't show which way it moves a threshold.", "threshold_shift_of_all_cells_V": {"mean": -0.222, "standard_error": 0.061, "cells": 125, "mean_from_the_stack_with_no_layer": 0.061}, "r2SCAN": {"vacuum_step_hafnia_less_silica_eV": -1.668, "slab_gap_eV": 1.615, "highest_filled_state_shares": {"Si": 0.0, "O": 0.96, "Hf": 0.04, "V": 0.0, "Ti": 0.0}, "lowest_empty_state_shares": {"Si": 0.0, "O": 0.26, "Hf": 0.02, "V": 0.72, "Ti": 0.0}, "threshold_shift_V": -0.249, "largest_force_left_eV_per_angstrom": 0.119, "dopants": {"Ti": {"effective_coordination_number": 3.95, "oxygen_bond_angstrom": 1.82, "share_of_its_oxygens_on_Si": 0.5, "share_of_its_oxygens_on_Hf": 0.38}, "V": {"effective_coordination_number": 3.87, "oxygen_bond_angstrom": 1.715, "share_of_its_oxygens_on_Si": 0.14, "share_of_its_oxygens_on_Hf": 0.73}}, "Si_O_Si_bridges": 42, "oxygens_on_one_Si": 12, "O_O_bonds": 0}, "structure_from_the_learned_potentials": {"cell_angstrom": [10.5, 10.5, 30.0], "elements": "Si Si O O Si O Si O O O O O Si O O O Si O O O O Si O O Si O O O O O Si O O O O O O Si O O Si O O O Si O O O O O O Si O Si O O O Si O Si Si O Si Si Si Si Si O Si O Si O O O O Hf O Hf O O Hf O O Hf Hf Hf O Hf Hf O Hf O O O O O O O O Hf Hf O O O Hf Hf O Hf O O O O O Hf O O Hf Hf O O O Hf O O O O O Hf O O O Hf Hf O O O O Hf Hf Hf O O O O V O O O O O O O V V O O O Ti V O O O O O O Ti O O O V V", "tags": "111011001010100101001111001110011000111011100111001000000111101000000110222122221111121121111222212122212212221121122211112111211122212211212121111111111111111111111111111", "positions_angstrom": [[8.963, 8.803, 11.075], [0.575, 3.998, 11.846], [9.388, 7.529, 10.19], [8.092, 8.083, 7.872], [0.202, 2.778, 9.178], [7.547, 8.643, 11.864], [3.524, 4.917, 7.897], [3.116, 3.634, 6.953], [3.455, 0.314, 10.974], [4.098, 6.416, 5.406], [4.396, 3.256, 11.688], [0.769, 2.7, 5.976], [3.061, 5.372, 14.958], [2.774, 8.664, 6.376], [2.64, 6.227, 7.538], [7.635, 1.895, 9.827], [5.498, 5.743, 6.038], [0.337, 4.017, 10.226], [1.29, 6.825, 5.45], [4.812, 10.078, 5.97], [5.615, 9.564, 10.1], [4.519, 4.446, 10.602], [2.118, 4.316, 12.213], [5.104, 0.482, 13.053], [6.309, 0.128, 6.164], [5.06, 5.32, 7.544], [4.949, 8.254, 12.22], [4.338, 5.77, 11.535], [3.394, 4.495, 9.444], [6.863, 2.955, 7.607], [2.055, 2.389, 6.933], [5.113, 1.6, 9.353], [2.566, 9.786, 13.242], [10.346, 6.828, 7.791], [1.585, 2.335, 8.491], [8.13, 5.674, 8.885], [10.458, 0.425, 14.021], [8.789, 1.04, 10.519], [2.89, 1.821, 13.162], [6.619, 6.899, 5.982], [9.854, 1.681, 13.196], [10.221, 1.486, 9.981], [6.377, 7.011, 10.273], [3.594, 10.123, 8.405], [2.75, 7.057, 6.145], [7.796, 5.041, 11.517], [5.954, 4.445, 9.895], [8.652, 10.014, 10.058], [6.418, 1.572, 5.404], [9.166, 7.465, 5.55], [8.674, 1.253, 12.134], [3.431, 10.082, 6.798], [10.021, 4.987, 6.039], [7.791, 7.989, 6.264], [2.642, 0.963, 6.434], [6.151, 4.342, 5.43], [6.517, 0.387, 7.749], [3.541, 0.43, 12.597], [10.236, 9.166, 11.978], [4.442, 0.141, 9.704], [3.258, 3.346, 12.848], [9.66, 3.036, 7.96], [7.112, 5.547, 10.162], [9.029, 7.041, 8.711], [10.364, 6.546, 6.18], [6.956, 3.012, 5.974], [6.589, 1.735, 8.634], [8.534, 3.008, 5.577], [9.867, 3.431, 6.385], [10.105, 4.913, 12.718], [6.119, 8.384, 11.1], [7.341, 9.453, 5.711], [5.899, 7.387, 24.589], [8.291, 9.136, 22.582], [3.091, 0.386, 24.537], [0.183, 6.514, 15.73], [5.57, 2.137, 22.778], [9.708, 0.383, 23.067], [5.898, 0.387, 24.59], [3.042, 9.138, 22.58], [8.708, 2.071, 20.467], [6.798, 3.205, 13.659], [2.865, 1.303, 16.831], [4.989, 2.173, 19.989], [1.483, 2.828, 20.81], [7.043, 9.136, 24.167], [8.12, 5.156, 19.163], [8.561, 8.952, 20.495], [4.457, 7.387, 23.063], [1.487, 4.606, 20.174], [1.404, 1.061, 18.174], [0.441, 2.446, 12.315], [7.09, 10.174, 20.017], [5.57, 5.636, 22.777], [3.041, 2.138, 22.58], [0.649, 0.383, 24.593], [3.041, 5.64, 22.58], [1.352, 7.033, 19.44], [8.339, 3.888, 24.541], [5.937, 5.909, 20.603], [1.794, 5.634, 24.168], [5.898, 3.888, 24.591], [0.319, 9.135, 22.78], [3.79, 5.689, 16.352], [7.044, 5.636, 24.168], [1.794, 2.134, 24.168], [9.047, 8.677, 18.472], [7.043, 2.136, 24.168], [0.649, 3.885, 24.596], [3.09, 3.886, 24.536], [10.043, 5.695, 17.732], [4.654, 7.399, 20.94], [8.291, 2.138, 22.583], [4.987, 6.846, 17.341], [9.492, 0.292, 20.98], [3.091, 7.387, 24.539], [9.707, 7.384, 23.068], [4.458, 3.888, 23.063], [5.724, 7.589, 15.48], [7.016, 7.631, 20.377], [5.274, 5.687, 18.837], [10.315, 5.652, 19.894], [0.319, 5.634, 22.781], [6.311, 8.556, 17.935], [8.303, 8.297, 15.87], [6.96, 2.43, 19.804], [0.318, 2.135, 22.783], [8.233, 4.611, 13.372], [4.841, 3.941, 20.952], [0.031, 1.187, 16.794], [0.651, 7.384, 24.592], [1.796, 9.133, 24.167], [9.707, 3.884, 23.068], [8.364, 3.376, 17.108], [8.34, 7.387, 24.542], [8.34, 0.385, 24.54], [4.651, 0.344, 20.923], [5.39, 9.198, 19.922], [4.458, 0.388, 23.065], [8.851, 1.689, 16.016], [5.569, 9.137, 22.777], [9.706, 7.258, 20.916], [8.291, 5.639, 22.583], [5.421, 1.598, 15.705], [7.846, 9.146, 17.384], [9.684, 3.817, 20.969], [9.33, 2.778, 14.31], [7.174, 6.375, 13.72], [1.38, 7.731, 16.907], [0.14, 2.06, 19.472], [7.707, 0.707, 14.673], [0.361, 7.95, 14.421], [3.603, 7.112, 12.336], [1.997, 8.143, 18.411], [3.702, 4.066, 14.237], [7.882, 0.312, 17.272], [8.879, 5.605, 15.381], [6.265, 1.52, 14.048], [7.243, 6.95, 15.28], [2.291, 7.569, 11.567], [4.76, 2.913, 18.053], [3.781, 8.168, 18.404], [3.228, 6.681, 14.008], [1.476, 5.178, 15.262], [6.925, 5.919, 16.83], [0.78, 9.368, 13.414], [4.947, 0.368, 18.385], [1.445, 9.726, 18.839], [2.739, 1.967, 19.613], [8.375, 5.023, 17.501], [4.539, 1.504, 17.171]]}, "structure_after_r2SCAN": {"cell_angstrom": [10.5, 10.5, 30.0], "elements": "Si Si O O Si O Si O O O O O Si O O O Si O O O O Si O O Si O O O O O Si O O O O O O Si O O Si O O O Si O O O O O O Si O Si O O O Si O Si Si O Si Si Si Si Si O Si O Si O O O O Hf O Hf O O Hf O O Hf Hf Hf O Hf Hf O Hf O O O O O O O O Hf Hf O O O Hf Hf O Hf O O O O O Hf O O Hf Hf O O O Hf O O O O O Hf O O O Hf Hf O O O O Hf Hf Hf O O O O V O O O O O O O V V O O O Ti V O O O O O O Ti O O O V V", "tags": "111011001010100101001111001110011000111011100111001000000111101000000110222122221111121121111222212122212212221121122211112111211122212211212121111111111111111111111111111", "positions_angstrom": [[8.966, 8.772, 11.107], [0.551, 3.987, 11.867], [9.391, 7.514, 10.2], [8.092, 8.083, 7.872], [0.201, 2.775, 9.178], [7.534, 8.626, 11.865], [3.524, 4.917, 7.897], [3.116, 3.634, 6.953], [3.461, 0.302, 10.987], [4.098, 6.416, 5.406], [4.365, 3.249, 11.684], [0.769, 2.7, 5.976], [3.074, 5.352, 14.988], [2.774, 8.664, 6.376], [2.64, 6.227, 7.538], [7.642, 1.863, 9.826], [5.498, 5.743, 6.038], [0.322, 4.002, 10.247], [1.29, 6.825, 5.45], [4.812, 10.078, 5.97], [5.621, 9.571, 10.102], [4.518, 4.44, 10.603], [2.087, 4.323, 12.241], [5.04, 0.483, 13.132], [6.309, 0.128, 6.164], [5.06, 5.32, 7.544], [4.934, 8.254, 12.208], [4.357, 5.753, 11.565], [3.393, 4.506, 9.449], [6.863, 2.955, 7.607], [2.055, 2.389, 6.933], [5.115, 1.601, 9.361], [2.513, 9.785, 13.254], [10.346, 6.828, 7.791], [1.585, 2.335, 8.491], [8.13, 5.674, 8.885], [10.392, 0.432, 14.092], [8.801, 1.028, 10.531], [2.846, 1.822, 13.151], [6.619, 6.899, 5.982], [9.824, 1.682, 13.223], [10.229, 1.485, 9.993], [6.369, 7.011, 10.26], [3.594, 10.123, 8.405], [2.75, 7.057, 6.145], [7.74, 5.047, 11.558], [5.955, 4.434, 9.898], [8.704, 9.994, 10.096], [6.418, 1.572, 5.404], [9.166, 7.465, 5.55], [8.676, 1.244, 12.145], [3.431, 10.082, 6.798], [10.021, 4.987, 6.039], [7.791, 7.989, 6.264], [2.642, 0.963, 6.434], [6.151, 4.342, 5.43], [6.517, 0.387, 7.749], [3.499, 0.425, 12.609], [10.201, 9.086, 12.086], [4.442, 0.14, 9.703], [3.233, 3.346, 12.848], [9.66, 3.036, 7.96], [7.107, 5.546, 10.164], [9.029, 7.041, 8.711], [10.364, 6.546, 6.18], [6.956, 3.012, 5.974], [6.589, 1.735, 8.634], [8.534, 3.008, 5.577], [9.867, 3.431, 6.385], [10.06, 4.879, 12.746], [6.112, 8.38, 11.09], [7.341, 9.453, 5.711], [5.594, 7.306, 24.763], [7.986, 9.055, 22.756], [2.786, 0.305, 24.71], [0.18, 6.474, 15.821], [5.265, 2.056, 22.952], [9.403, 0.302, 23.241], [5.593, 0.306, 24.763], [2.736, 9.057, 22.753], [8.474, 1.997, 20.624], [6.739, 3.207, 13.779], [2.712, 1.347, 16.966], [4.743, 2.124, 20.165], [1.204, 2.767, 20.965], [6.737, 9.055, 24.34], [8.147, 5.029, 19.186], [8.292, 8.872, 20.666], [4.152, 7.306, 23.236], [1.254, 4.516, 20.262], [1.258, 1.019, 18.318], [0.422, 2.439, 12.354], [6.866, 10.11, 20.109], [5.265, 5.555, 22.951], [2.736, 2.057, 22.754], [0.344, 0.302, 24.766], [2.736, 5.559, 22.754], [1.175, 7.025, 19.638], [8.034, 3.807, 24.715], [5.602, 5.871, 20.793], [1.489, 5.553, 24.341], [5.593, 3.807, 24.765], [0.014, 9.054, 22.953], [3.811, 5.629, 16.389], [6.738, 5.555, 24.341], [1.489, 2.054, 24.341], [8.891, 8.67, 18.667], [6.738, 2.055, 24.341], [0.344, 3.804, 24.769], [2.784, 3.806, 24.709], [10.016, 5.68, 17.799], [4.328, 7.322, 21.092], [7.986, 2.057, 22.757], [4.964, 6.763, 17.454], [9.217, 0.21, 21.162], [2.786, 7.306, 24.712], [9.401, 7.303, 23.241], [4.152, 3.807, 23.237], [5.704, 7.53, 15.57], [6.72, 7.575, 20.545], [5.233, 5.599, 18.947], [10.129, 5.62, 20.001], [0.014, 5.554, 22.954], [6.198, 8.501, 18.029], [8.255, 8.27, 16.035], [6.714, 2.378, 20.017], [0.013, 2.054, 22.956], [8.19, 4.597, 13.412], [4.549, 3.883, 21.119], [-0.074, 1.031, 16.9], [0.345, 7.304, 24.766], [1.49, 9.052, 24.34], [9.401, 3.803, 23.242], [8.371, 3.305, 17.098], [8.035, 7.306, 24.716], [8.035, 0.304, 24.714], [4.417, 0.264, 21.075], [5.156, 9.148, 20.041], [4.153, 0.307, 23.238], [8.813, 1.606, 16.032], [5.264, 9.056, 22.95], [9.434, 7.162, 21.07], [7.986, 5.558, 22.756], [5.303, 1.572, 15.855], [7.734, 9.129, 17.525], [9.476, 3.724, 21.136], [9.276, 2.752, 14.345], [7.224, 6.4, 13.8], [1.352, 7.634, 17.07], [-0.078, 1.934, 19.613], [7.588, 0.679, 14.726], [0.365, 7.978, 14.577], [3.612, 7.092, 12.36], [1.914, 8.06, 18.584], [3.691, 4.045, 14.245], [7.774, 0.293, 17.347], [8.873, 5.563, 15.474], [6.139, 1.536, 14.183], [7.232, 6.923, 15.385], [2.299, 7.525, 11.587], [4.613, 2.842, 18.231], [3.7, 8.031, 18.549], [3.248, 6.661, 14.039], [1.486, 5.175, 15.31], [6.91, 5.851, 16.912], [0.735, 9.369, 13.515], [4.719, 0.267, 18.506], [1.421, 9.673, 18.946], [2.519, 1.941, 19.786], [8.376, 4.952, 17.516], [4.387, 1.457, 17.309]]}, "run_times": ["melt and quench of 2 cells with the learned potential PET-MAD, 64 runs (171 atoms): 2,806 to 5,474 s each on 4 vCPUs (AMD EPYC, Intel Xeon).", "r²SCAN relaxation, 127 runs (171 atoms): 115 to 875 s each on 16 vCPUs (AMD EPYC, Intel Xeon).", "HSE06 single point, 4 runs (171 atoms): 516 to 1,240 s each on 16 vCPUs (AMD EPYC, Intel Xeon)."]}